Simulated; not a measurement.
{"formula": "Hg2TaV2S6", "space_group": "P-1", "property": "band gap", "method": {"name": "HSE06, without phonons or spin–orbit coupling", "program": "dft", "known_error": "In our tests HSE06 left no gap in two magnets that are measured to have one of about 1 eV or more."}, "notes": ["The calculation keeps the crystal's symmetry, so it could miss a gap that needs orbitals or charges to order, or atoms to pair.", "Spin–orbit coupling, which is left out, can open a gap in a partly filled 4d or 5d shell.", "The remaining notes are on the crystal's structure and ground state.", "Without a U, r²SCAN+rVV10 can turn an insulating sulfide or selenide with moments into a metal, as r²SCAN did GaV₄S₈ in our tests, though most such metals had no gap in HSE06 either.", "r²SCAN+rVV10 can give a metal moments that are too large, or that the real one lacks, and can choose the wrong order."], "caution": "The crystal's structure or ground state is in some doubt; see the notes after the results.", "structure": {"cell": {"a": 5.753, "b": 5.816, "c": 8.891, "alpha": 101.33, "beta": 93.23, "gamma": 119.25}, "sites": [["Hg", "2i", 0.2533, 0.0053, 0.5038], ["Ta", "1a", 0, 0, 0], ["V", "2i", 0.3514, 0.6559, 0.0006], ["S", "2i", 0.0511, 0.7311, 0.1606], ["S", "2i", 0.2899, 0.9239, 0.8357], ["S", "2i", 0.3899, 0.4154, 0.176]], "relaxed_in": "r²SCAN+rVV10", "starting_structure": "a calculated one from the Alexandria database"}, "values": {"band_gap_eV": 0.0}, "ground_state": {"method": "r²SCAN+rVV10", "program": "dft", "energy_above_hull_meV_per_atom": 74, "band_gap_eV": 0.0, "band_gap_with_spin_orbit_eV": 0.0, "magnetic_order": "ferromagnetic", "kind_of_order_is_decided_in_this_method": false}, "notes_on_the_results": {"notes": ["Neither spin has a gap at the Fermi level in HSE06.", "The remaining notes are on the crystal's structure and ground state.", "The crystal's relaxation began in space group C2/m with 11 atoms in the primitive cell, and didn't keep that symmetry.", "The magnetic order is undecided, since the lowest states are too close to rank with confidence."]}, "run_times": {"this_property": ["HSE06 single point with band energies, 2 runs (11 atoms, 75 k-points, bands at 11 k-points, spin-polarised): 2.3 to 2.6 min each on 16 vCPUs (Intel Xeon).", "PBEsol+U single point, 6 runs (11 atoms, 12 k-points, spin-polarised): 10 to 18 s each on 4 vCPUs (Intel Xeon), summing to 93 s.", "PBEsol+U search for the lowest filling of the orbitals (11 atoms, 12 k-points, spin-polarised, light settings): 84 s on 4 vCPUs (Intel Xeon).", "Together these used 90 vCPU-minutes."]}}